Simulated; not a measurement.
{"material": "amorphous Al₂Mg₂O₅ on monolayer MoTe₂", "family": "amorphous insulators on monolayer channels", "design": {"channel": "MoTe2", "host": "Al", "guest": "Mg", "share": 0.5, "nitrogen": 0}, "what": "one periodic stack of amorphous Al₂Mg₂O₅ and monolayer MoTe₂, with two interfaces", "formula": "Al38Mg38Mo12H8O99Te24", "method": "A stack is periodic, with one perfect trigonal prismatic sheet of 12 formula units between the two faces of a film of the insulator. The film was melted and quenched alone by the learned potential PET-MAD, with every mass set to 25 u, and four hydrogens on each face, which extra anions balance (two H₂O in an oxide). Restraints kept it within 21 Å, the anions apart, and each hydrogen on an anion near its face. That potential, with D3's dispersion, laid the sheet on the film and set the stack's height. Then r²SCAN+rVV10 relaxed its atoms for up to about eight steps at Γ, and r²SCAN at one other k-point lined up the sheet and the film's middle by the potentials at their atoms. The insulator's edges are medians over 6 cells of the glass alone, which PET-MAD quenched and r²SCAN relaxed. They are from PBE0 with 1/ε∞ of exact exchange, in one snapshot of PET-MAD's zero-point and 300 K vibrations. The sheet is cut from the 2H crystal, as r²SCAN+rVV10 relaxes that. Its edges are the free sheet's in HSE06, each moved as spin–orbit coupling moves r²SCAN's. The code is our DFT code, but for the crystal, the spin–orbit shifts and the glass's ε∞, which are VASP's.", "check_against_measurements": {"summary": "This method failed its check, against 20 barriers for holes by photoemission on MoS₂ and WS₂ of one or more layers. A change of insulator was 1.31 eV off (root mean square), where 0.5 was allowed and predicting no change gives 1.28. The values were 1.0 eV off, and the worst, one each of TiO₂ and ZnO, 2.5 eV. Three changes of channel on silica were 0.95 eV off, against 0.57. Six conduction edges by internal photoemission were from 0.4 eV too low to 1.4 eV too high. These figures are from before hydrogen was tethered to the anions in the melt. The channel's gap, which the barrier for electrons subtracts, is unchecked, as are the density, the permittivity and the bonds.", "properties": {}}, "caveats": ["The barriers rest on the dipoles of the film's faces, which the potential and the assumed amount of hydrogen set, and the standard errors leave that out. The potential feels no long-range field, and nothing keeps a film unpolarised. So a stack's barriers are for the film's middle, between faces whose own can differ by 2 eV. An insulator that is grown on a sheet may meet it quite differently, and its screening of the sheet's gap isn't included.", "A stack has a gap if r²SCAN gives it over 0.3 eV at its one k-point. The others are averaged in, and the mean is unsound if they are the majority.", "By our own rule, a cell is partly crystallised if its cations' strongest Bragg peak is over half a perfect crystal's. Glassy ones have 0.15 to 0.4 of it, and some lie between.", "The hybrid's gaps of these glasses can miss those of real films by about 2 eV either way. Silica's is 9.9 eV against a measured 8.9 (Afanas'ev and Stesmans, 2000).", "The quick quench leaves defects in some films, such as molecules of water, or silicon with under four anions."], "this_stack": {"electron_barrier_ev": 2.035, "hole_barrier_ev": 3.186, "r2scan_gap_at_one_k_point_ev": 1.519}, "mean_of_all_stacks": {"electron_barrier_ev": 2.152, "hole_barrier_ev": 3.067, "percent_with_a_gap": 100.0}, "partly_crystallised": false, "strongest_bragg_peak_of_the_cations": 0.148, "closest_pair_across_without_hydrogen": {"atoms": "Te–O", "angstrom": 3.21}, "hydrogens_on_no_anion": 0, "oxygens_with_two_or_more_hydrogens": 2, "quench_ps": 13.8, "structure_from_learned_potential": {"lattice_angstrom": [[12.271, 0.0, 0.0], [-6.135, 10.627, 0.0], [0.0, 0.0, 26.275]], "sites_fractional": [["Mo", 0.1859, 0.6722, 0.0724], ["Te", 0.8554, 0.3414, 0.0041], ["Te", 0.8536, 0.3398, 0.141], ["Mo", 0.3537, 0.0069, 0.0716], ["Te", 0.02, 0.6732, 0.0046], ["Te", 0.0203, 0.6717, 0.1417], ["Mo", 0.1873, 0.1733, 0.0733], ["Te", 0.8561, 0.8394, 0.0067], ["Te", 0.8539, 0.8401, 0.1421], ["Mo", 0.354, 0.5076, 0.0727], ["Te", 0.0206, 0.1728, 0.0049], ["Te", 0.0214, 0.174, 0.142], ["Mo", 0.5217, 0.841, 0.0716], ["Te", 0.1863, 0.5057, 0.0044], ["Te", 0.1878, 0.5076, 0.1412], ["Mo", 0.5211, 0.3425, 0.0719], ["Te", 0.186, 0.0059, 0.0046], ["Te", 0.1897, 0.0075, 0.1415], ["Mo", 0.6875, 0.673, 0.0735], ["Te", 0.3526, 0.3398, 0.0044], ["Te", 0.355, 0.3419, 0.1412], ["Mo", 0.8548, 0.0073, 0.0735], ["Te", 0.5213, 0.6726, 0.0045], ["Te", 0.5209, 0.6753, 0.1408], ["Mo", 0.6882, 0.1745, 0.0715], ["Te", 0.3531, 0.8391, 0.0036], ["Te", 0.3529, 0.8389, 0.1392], ["Mo", 0.8537, 0.5069, 0.0729], ["Te", 0.5207, 0.1743, 0.0035], ["Te", 0.5208, 0.1759, 0.139], ["Mo", 0.022, 0.8395, 0.0742], ["Te", 0.6886, 0.5079, 0.0039], ["Te", 0.6865, 0.5064, 0.1414], ["Mo", 0.0207, 0.3401, 0.0731], ["Te", 0.6895, 0.0073, 0.0038], ["Te", 0.6874, 0.0079, 0.1401], ["Al", 0.001, 0.2495, 0.7721], ["O", 0.3258, 0.8855, 0.5724], ["O", 0.49, 0.6889, 0.4313], ["O", 0.807, 0.8143, 0.5559], ["Mg", 0.4328, 0.9646, 0.7119], ["Mg", 0.9437, 0.2496, 0.5136], ["Al", 0.5127, 0.9001, 0.2917], ["Al", 0.8419, 0.7676, 0.8717], ["Al", 0.6098, 0.7581, 0.2817], ["O", 0.7832, 0.0777, 0.5351], ["Al", 0.2435, 0.8311, 0.5119], ["O", 0.8595, 0.8409, 0.8057], ["Al", 0.7811, 0.6725, 0.3136], ["O", 0.4426, 0.6501, 0.8134], ["O", 0.2877, 0.4194, 0.6446], ["Mg", 0.1955, 0.986, 0.4211], ["O", 0.5369, 0.2809, 0.7901], ["Mg", 0.4195, 0.7155, 0.4941], ["O", 0.5982, 0.59, 0.4947], ["O", 0.6728, 0.8441, 0.7434], ["Al", 0.8449, 0.2627, 0.3044], ["O", 0.6496, 0.9153, 0.2622], ["Mg", 0.2852, 0.8309, 0.3273], ["O", 0.9666, 0.5383, 0.4965], ["Mg", 0.9549, 0.4378, 0.8034], ["O", 0.9335, 0.185, 0.2864], ["Mg", 0.6752, 0.2416, 0.7925], ["O", 0.2196, 0.0889, 0.663], ["O", 0.3412, 0.7883, 0.3951], ["Al", 0.1923, 0.9449, 0.7777], ["O", 0.0713, 0.8797, 0.7306], ["O", 0.7316, 0.8295, 0.9004], ["O", 0.5433, 0.424, 0.6653], ["Mg", 0.6753, 0.9896, 0.6817], ["O", 0.2542, 0.7034, 0.4858], ["Al", 0.6465, 0.1974, 0.6846], ["Al", 0.5323, 0.8052, 0.7884], ["O", 0.4994, 0.1464, 0.6585], ["O", 0.9007, 0.2807, 0.4431], ["O", 0.0841, 0.789, 0.5279], ["Mg", 0.1863, 0.1722, 0.7206], ["Al", 0.8677, 0.8737, 0.4025], ["Mg", 0.8018, 0.442, 0.5362], ["Al", 0.0385, 0.7015, 0.8348], ["O", 0.5402, 0.1624, 0.4215], ["O", 0.3502, 0.0261, 0.7596], ["O", 0.6419, 0.3583, 0.5763], ["O", 0.8718, 0.3383, 0.5618], ["O", 0.3621, 0.7599, 0.2795], ["O", 0.5231, 0.9606, 0.6415], ["Mg", 0.0283, 0.0124, 0.8243], ["O", 0.435, 0.809, 0.7405], ["Mg", 0.7408, 0.1814, 0.581], ["O", 0.1917, 0.1947, 0.2856], ["Al", 0.3299, 0.59, 0.2817], ["Mg", 0.4478, 0.1091, 0.5004], ["Mg", 0.1734, 0.2031, 0.4782], ["O", 0.6188, 0.1017, 0.7384], ["O", 0.9573, 0.4229, 0.3123], ["O", 0.021, 0.9164, 0.4038], ["Al", 0.1041, 0.2778, 0.2928], ["O", 0.4002, 0.4173, 0.3611], ["O", 0.7563, 0.3637, 0.685], ["O", 0.3673, 0.2757, 0.7304], ["O", 0.0988, 0.7591, 0.43], ["O", 0.2664, 0.8739, 0.6727], ["Al", 0.4598, 0.4996, 0.6433], ["O", 0.1019, 0.2661, 0.7207], ["O", 0.2281, 0.9494, 0.3485], ["Al", 0.1536, 0.9229, 0.6726], ["O", 0.3532, 0.7054, 0.6392], ["Al", 0.4957, 0.5532, 0.5447], ["Al", 0.9626, 0.5615, 0.3337], ["Al", 0.7862, 0.9332, 0.7927], ["O", 0.085, 0.3767, 0.8132], ["O", 0.888, 0.5172, 0.3932], ["O", 0.7822, 0.7185, 0.3781], ["O", 0.3614, 0.556, 0.529], ["Mg", 0.7667, 0.5681, 0.4121], ["Al", 0.183, 0.6796, 0.4173], ["Mg", 0.203, 0.4856, 0.4823], ["O", 0.5039, 0.0143, 0.2411], ["Al", 0.6477, 0.6985, 0.7143], ["Al", 0.4892, 0.3029, 0.5573], ["Mg", 0.6543, 0.8748, 0.4109], ["O", 0.8316, 0.9849, 0.3737], ["Mg", 0.5233, 0.8106, 0.6083], ["O", 0.9261, 0.0844, 0.7912], ["Al", 0.9249, 0.4376, 0.442], ["O", 0.4765, 0.2794, 0.4921], ["O", 0.19, 0.4359, 0.2723], ["Mg", 0.5497, 0.4121, 0.74], ["O", 0.7662, 0.7924, 0.2831], ["O", 0.9306, 0.6197, 0.7849], ["O", 0.9289, 0.685, 0.8811], ["O", 0.0679, 0.8711, 0.6167], ["Al", 0.884, 0.3255, 0.6827], ["O", 0.7109, 0.2337, 0.2646], ["O", 0.2747, 0.3845, 0.4503], ["Mg", 0.9492, 0.1656, 0.4051], ["O", 0.6414, 0.5903, 0.7604], ["O", 0.6546, 0.9086, 0.8301], ["Mg", 0.1246, 0.4708, 0.3506], ["O", 0.0341, 0.4045, 0.6554], ["O", 0.6109, 0.9924, 0.4478], ["O", 0.1518, 0.8555, 0.8301], ["O", 0.6583, 0.52, 0.3091], ["Al", 0.1668, 0.4099, 0.6854], ["O", 0.126, 0.6649, 0.3464], ["O", 0.741, 0.3601, 0.4642], ["O", 0.1096, 0.2929, 0.3619], ["Mg", 0.7172, 0.4691, 0.6346], ["Mg", 0.1937, 0.0588, 0.5868], ["O", 0.7472, 0.189, 0.3559], ["O", 0.896, 0.2984, 0.7481], ["O", 0.4896, 0.621, 0.6927], ["O", 0.4783, 0.6236, 0.2613], ["O", 0.104, 0.5106, 0.4235], ["O", 0.3881, 0.1361, 0.5761], ["Al", 0.26, 0.7713, 0.6238], ["Al", 0.3755, 0.6707, 0.7012], ["O", 0.7758, 0.8539, 0.4597], ["O", 0.1081, 0.386, 0.5399], ["O", 0.8414, 0.6655, 0.4748], ["O", 0.5911, 0.4352, 0.4073], ["Mg", 0.5732, 0.6049, 0.8243], ["O", 0.1099, 0.6555, 0.6052], ["Mg", 0.473, 0.5119, 0.4323], ["O", 0.238, 0.167, 0.4054], ["Mg", 0.7172, 0.1869, 0.4284], ["O", 0.1114, 0.6015, 0.8403], ["Mg", 0.4498, 0.9735, 0.4115], ["O", 0.8587, 0.5934, 0.5914], ["O", 0.9277, 0.6763, 0.3107], ["Mg", 0.2918, 0.1308, 0.3345], ["O", 0.6893, 0.8691, 0.6398], ["O", 0.4803, 0.9851, 0.3367], ["O", 0.4737, 0.2461, 0.324], ["Al", 0.9907, 0.6864, 0.4791], ["Al", 0.0119, 0.7196, 0.5888], ["Mg", 0.893, 0.7346, 0.745], ["O", 0.7675, 0.1724, 0.6552], ["O", 0.7758, 0.7185, 0.6764], ["O", 0.1864, 0.1853, 0.5498], ["O", 0.9777, 0.9275, 0.8899], ["O", 0.2415, 0.5423, 0.7273], ["O", 0.431, 0.4037, 0.5762], ["Al", 0.5875, 0.3154, 0.4443], ["Mg", 0.8688, 0.9844, 0.5144], ["O", 0.5662, 0.0826, 0.5465], ["O", 0.7929, 0.3748, 0.8344], ["O", 0.1987, 0.0956, 0.7914], ["Mg", 0.0539, 0.8045, 0.3601], ["O", 0.5585, 0.8032, 0.3424], ["Mg", 0.8167, 0.9902, 0.2979], ["O", 0.3064, 0.5733, 0.3487], ["Mg", 0.4022, 0.2304, 0.6612], ["O", 0.545, 0.8374, 0.5364], ["Al", 0.4194, 0.7058, 0.3771], ["O", 0.315, 0.9628, 0.4693], ["Al", 0.3791, 0.1773, 0.776], ["O", 0.5737, 0.6342, 0.6012], ["Mg", 0.5798, 0.1701, 0.334], ["Mg", 0.2411, 0.537, 0.8017], ["Al", 0.4567, 0.036, 0.6019], ["Al", 0.2562, 0.3171, 0.3894], ["Mg", 0.7881, 0.5261, 0.8462], ["Al", 0.7352, 0.7665, 0.6163], ["O", 0.9914, 0.1273, 0.4733], ["Al", 0.7494, 0.7235, 0.4993], ["Mg", 0.0387, 0.4703, 0.5829], ["Al", 0.5297, 0.4038, 0.3412], ["Mg", 0.2401, 0.3604, 0.5704], ["Al", 0.6249, 0.9894, 0.5149], ["O", 0.6991, 0.6157, 0.8671], ["H", 0.7189, 0.2982, 0.2415], ["H", 0.5857, 0.0949, 0.2418], ["H", 0.2454, 0.227, 0.256], ["H", 0.4936, 0.9804, 0.2069], ["H", 0.6907, 0.8652, 0.8755], ["H", 0.6632, 0.7629, 0.9195], ["H", 0.0408, 0.9214, 0.9094], ["H", 0.1127, 0.5759, 0.875]]}, "structure_after_r2scan": {"lattice_angstrom": [[12.271, 0.0, 0.0], [-6.135, 10.627, 0.0], [0.0, 0.0, 26.275]], "sites_fractional": [["Mo", 0.2451, 0.6742, 0.0692], ["Te", 0.9162, 0.3464, 0.0013], ["Te", 0.9148, 0.3453, 0.1379], ["Mo", 0.4133, 0.0132, 0.0683], ["Te", 0.0809, 0.6776, 0.0006], ["Te", 0.0812, 0.6775, 0.1385], ["Mo", 0.2467, 0.1761, 0.0696], ["Te", 0.9128, 0.8425, 0.0037], ["Te", 0.9152, 0.8447, 0.1382], ["Mo", 0.4114, 0.5119, 0.0705], ["Te", 0.0806, 0.1778, 0.0013], ["Te", 0.0815, 0.1784, 0.1384], ["Mo", 0.586, 0.8478, 0.0694], ["Te", 0.247, 0.5105, 0.0004], ["Te", 0.2472, 0.512, 0.1395], ["Mo", 0.583, 0.3485, 0.0689], ["Te", 0.2466, 0.0112, 0.0], ["Te", 0.249, 0.0115, 0.1384], ["Mo", 0.7466, 0.6742, 0.0707], ["Te", 0.4131, 0.3455, 0.0017], ["Te", 0.4141, 0.345, 0.138], ["Mo", 0.9134, 0.0129, 0.07], ["Te", 0.5797, 0.6758, 0.0034], ["Te", 0.5817, 0.6791, 0.1389], ["Mo", 0.7488, 0.1782, 0.069], ["Te", 0.4151, 0.8441, 0.0013], ["Te", 0.4143, 0.8432, 0.1349], ["Mo", 0.9136, 0.5127, 0.0696], ["Te", 0.5822, 0.1805, 0.0004], ["Te", 0.5821, 0.1814, 0.1355], ["Mo", 0.0839, 0.845, 0.0698], ["Te", 0.7486, 0.5124, 0.0001], ["Te", 0.7478, 0.5104, 0.1394], ["Mo", 0.0836, 0.3464, 0.07], ["Te", 0.7497, 0.0142, 0.0005], ["Te", 0.7488, 0.0137, 0.139], ["Al", 0.9907, 0.2466, 0.7723], ["O", 0.3133, 0.8838, 0.5736], ["O", 0.4754, 0.6873, 0.4311], ["O", 0.7945, 0.8135, 0.5569], ["Mg", 0.423, 0.9624, 0.713], ["Mg", 0.9312, 0.2495, 0.5139], ["Al", 0.4947, 0.8993, 0.2904], ["Al", 0.8432, 0.771, 0.8723], ["Al", 0.5928, 0.7577, 0.28], ["O", 0.7698, 0.0766, 0.5354], ["Al", 0.2309, 0.8298, 0.5131], ["O", 0.8543, 0.8423, 0.8062], ["Al", 0.764, 0.6722, 0.3135], ["O", 0.4312, 0.6453, 0.815], ["O", 0.2767, 0.4186, 0.6454], ["Mg", 0.1801, 0.9832, 0.4216], ["O", 0.5282, 0.2811, 0.7916], ["Mg", 0.4078, 0.7148, 0.4948], ["O", 0.5854, 0.5893, 0.4954], ["O", 0.6611, 0.8387, 0.7455], ["Al", 0.8294, 0.262, 0.3043], ["O", 0.6318, 0.9151, 0.261], ["Mg", 0.2688, 0.829, 0.327], ["O", 0.9523, 0.5375, 0.4966], ["Mg", 0.9468, 0.4312, 0.8062], ["O", 0.918, 0.1845, 0.2865], ["Mg", 0.665, 0.2401, 0.794], ["O", 0.2087, 0.0879, 0.6637], ["O", 0.3265, 0.7872, 0.395], ["Al", 0.1859, 0.944, 0.7794], ["O", 0.0639, 0.883, 0.7327], ["O", 0.7457, 0.8422, 0.9029], ["O", 0.5335, 0.4245, 0.6663], ["Mg", 0.6656, 0.9899, 0.6825], ["O", 0.2419, 0.7027, 0.4862], ["Al", 0.6355, 0.1956, 0.6856], ["Al", 0.5218, 0.8011, 0.7907], ["O", 0.4887, 0.1457, 0.6595], ["O", 0.8866, 0.2804, 0.4435], ["O", 0.0716, 0.7879, 0.529], ["Mg", 0.1778, 0.171, 0.7217], ["Al", 0.8526, 0.8727, 0.403], ["Mg", 0.7889, 0.4401, 0.5368], ["Al", 0.0326, 0.6989, 0.8351], ["O", 0.5254, 0.1609, 0.4216], ["O", 0.3429, 0.0262, 0.7604], ["O", 0.6294, 0.3568, 0.5771], ["O", 0.8597, 0.3377, 0.563], ["O", 0.3445, 0.7587, 0.2787], ["O", 0.5121, 0.9602, 0.6424], ["Mg", 0.0209, 0.017, 0.8234], ["O", 0.4256, 0.807, 0.7425], ["Mg", 0.7283, 0.1806, 0.5817], ["O", 0.1749, 0.1929, 0.2863], ["Al", 0.3138, 0.5895, 0.2809], ["Mg", 0.4351, 0.1082, 0.5006], ["Mg", 0.1598, 0.202, 0.4786], ["O", 0.6094, 0.1005, 0.7395], ["O", 0.9408, 0.4221, 0.3124], ["O", 0.0053, 0.9139, 0.4041], ["Al", 0.0883, 0.2774, 0.2932], ["O", 0.3848, 0.4157, 0.3616], ["O", 0.7451, 0.3619, 0.6864], ["O", 0.3584, 0.2735, 0.731], ["O", 0.0853, 0.7588, 0.4308], ["O", 0.2549, 0.8725, 0.674], ["Al", 0.4486, 0.4988, 0.6444], ["O", 0.0921, 0.264, 0.7211], ["O", 0.2133, 0.948, 0.3492], ["Al", 0.143, 0.9224, 0.6737], ["O", 0.342, 0.7047, 0.6412], ["Al", 0.4839, 0.5529, 0.5457], ["Al", 0.9462, 0.5607, 0.3335], ["Al", 0.7756, 0.9295, 0.7937], ["O", 0.076, 0.3702, 0.8147], ["O", 0.8729, 0.5165, 0.3933], ["O", 0.7652, 0.718, 0.3782], ["O", 0.3494, 0.5547, 0.5295], ["Mg", 0.7524, 0.5686, 0.4125], ["Al", 0.1689, 0.6792, 0.4176], ["Mg", 0.1892, 0.4859, 0.4827], ["O", 0.4841, 0.0138, 0.2402], ["Al", 0.6354, 0.6938, 0.7164], ["Al", 0.4772, 0.3022, 0.5578], ["Mg", 0.6397, 0.8732, 0.4108], ["O", 0.8163, 0.9839, 0.3743], ["Mg", 0.5125, 0.8101, 0.6097], ["O", 0.9134, 0.082, 0.7909], ["Al", 0.9105, 0.4371, 0.4421], ["O", 0.4629, 0.2784, 0.4927], ["O", 0.1723, 0.4356, 0.2724], ["Mg", 0.5398, 0.4106, 0.7408], ["O", 0.7493, 0.7918, 0.2826], ["O", 0.9217, 0.6218, 0.7859], ["O", 0.9261, 0.6846, 0.8823], ["O", 0.0554, 0.869, 0.6184], ["Al", 0.8732, 0.3247, 0.6837], ["O", 0.6945, 0.2348, 0.2654], ["O", 0.2592, 0.3833, 0.4506], ["Mg", 0.9347, 0.1649, 0.4055], ["O", 0.6277, 0.586, 0.7629], ["O", 0.6457, 0.901, 0.833], ["Mg", 0.1103, 0.4721, 0.35], ["O", 0.0234, 0.4034, 0.6567], ["O", 0.5957, 0.9901, 0.4485], ["O", 0.1511, 0.85, 0.8301], ["O", 0.6409, 0.5199, 0.3089], ["Al", 0.1563, 0.4087, 0.6864], ["O", 0.1095, 0.6642, 0.3467], ["O", 0.7262, 0.3587, 0.4646], ["O", 0.0948, 0.2926, 0.3621], ["Mg", 0.7059, 0.4674, 0.6354], ["Mg", 0.1812, 0.0577, 0.5876], ["O", 0.7328, 0.1866, 0.3561], ["O", 0.8874, 0.2978, 0.749], ["O", 0.4783, 0.6193, 0.6941], ["O", 0.4612, 0.6247, 0.2584], ["O", 0.0901, 0.5102, 0.4236], ["O", 0.3765, 0.1357, 0.5773], ["Al", 0.2482, 0.7698, 0.6252], ["Al", 0.3644, 0.6689, 0.7031], ["O", 0.7616, 0.8533, 0.4604], ["O", 0.0956, 0.3846, 0.5404], ["O", 0.829, 0.667, 0.4749], ["O", 0.5772, 0.4344, 0.4073], ["Mg", 0.5635, 0.6028, 0.8278], ["O", 0.0982, 0.6544, 0.6062], ["Mg", 0.4582, 0.5106, 0.4325], ["O", 0.223, 0.1658, 0.4058], ["Mg", 0.7029, 0.186, 0.4288], ["O", 0.0999, 0.5941, 0.841], ["Mg", 0.4347, 0.9718, 0.4114], ["O", 0.8466, 0.5921, 0.5921], ["O", 0.9104, 0.6751, 0.3109], ["Mg", 0.2769, 0.1294, 0.3349], ["O", 0.6787, 0.8687, 0.6413], ["O", 0.4652, 0.9843, 0.3363], ["O", 0.459, 0.2449, 0.3245], ["Al", 0.9774, 0.6861, 0.48], ["Al", 0.9998, 0.7185, 0.59], ["Mg", 0.8853, 0.7372, 0.7461], ["O", 0.7573, 0.1721, 0.6561], ["O", 0.764, 0.7169, 0.6781], ["O", 0.1742, 0.1843, 0.5503], ["O", 0.9876, 0.9292, 0.8876], ["O", 0.2303, 0.5397, 0.7289], ["O", 0.4195, 0.4031, 0.5771], ["Al", 0.5731, 0.3145, 0.4444], ["Mg", 0.856, 0.9839, 0.515], ["O", 0.5533, 0.081, 0.547], ["O", 0.7849, 0.3742, 0.8355], ["O", 0.1924, 0.0953, 0.7931], ["Mg", 0.0383, 0.8024, 0.3604], ["O", 0.5429, 0.802, 0.3415], ["Mg", 0.7979, 0.9897, 0.2986], ["O", 0.2922, 0.5734, 0.348], ["Mg", 0.3913, 0.2293, 0.6611], ["O", 0.5326, 0.8361, 0.5376], ["Al", 0.4051, 0.7052, 0.3769], ["O", 0.3011, 0.9612, 0.4704], ["Al", 0.3713, 0.1765, 0.7767], ["O", 0.5618, 0.6333, 0.6024], ["Mg", 0.5651, 0.169, 0.3345], ["Mg", 0.2319, 0.5332, 0.8036], ["Al", 0.4452, 0.035, 0.6027], ["Al", 0.2409, 0.3163, 0.3897], ["Mg", 0.7823, 0.5279, 0.846], ["Al", 0.7239, 0.7657, 0.6176], ["O", 0.9778, 0.1269, 0.4736], ["Al", 0.7363, 0.7236, 0.5001], ["Mg", 0.0273, 0.4691, 0.5839], ["Al", 0.514, 0.4026, 0.3412], ["Mg", 0.2287, 0.3603, 0.5705], ["Al", 0.6115, 0.9877, 0.5155], ["O", 0.6972, 0.6215, 0.8682], ["H", 0.6999, 0.3012, 0.2441], ["H", 0.5649, 0.095, 0.2414], ["H", 0.2241, 0.2187, 0.2554], ["H", 0.4782, 0.9794, 0.2062], ["H", 0.6962, 0.8688, 0.8781], ["H", 0.6801, 0.7748, 0.9231], ["H", 0.0551, 0.9172, 0.8997], ["H", 0.1047, 0.573, 0.8761]]}, "definitions": "The barrier for holes is the channel's valence edge less the insulator's, and that for electrons is the insulator's conduction edge less the channel's. By our own rule, the glass's valence edge passes over one filled level for every 20 anions, which in oxides usually puts it 0.2 to 0.7 eV under the highest, and with nitrogen can put it further. Its conduction edge passes over up to as many empty levels that are spread over fewer than ten atoms.", "run_times": ["r²SCAN and HSE06 on the channel in our DFT code, 2 runs (3 to 12 atoms): 17 to 235 s each on 16 vCPUs (AMD EPYC, Intel Xeon).", "melt, quench and vibrations of the glass with PET-MAD, 6 runs (126 atoms): 1,269 to 2,663 s each on 4 vCPUs (AMD EPYC, Intel Xeon).", "r²SCAN relaxation of the glass in our DFT code, 6 runs (126 atoms): 90 to 244 s each on 16 vCPUs (AMD EPYC, Intel Xeon).", "levels of the glass in our DFT code, once with HSE06 and twice with dielectric-dependent PBE0, 6 runs (126 atoms): 185 to 324 s each on 16 vCPUs (AMD EPYC).", "melt and quench of the film with PET-MAD, 16 runs (183 atoms): 3,259 to 4,164 s each on 4 vCPUs (AMD EPYC).", "relaxation of the sheet on the film with PET-MAD and D3, 16 runs (219 atoms): 639 to 955 s each on 4 vCPUs (AMD EPYC).", "r²SCAN+rVV10 relaxation of the stack in our DFT code, 16 runs (219 atoms): 109 to 239 s each on 16 vCPUs (AMD EPYC, Intel Xeon)."]}